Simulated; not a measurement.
{"formula": "LiN3", "space_group": "C2/m", "property": "point defect", "of": {"defect": "interstitial H"}, "method": {"name": "HSE06 supercell at one k-point, with the atoms held where r²SCAN left them after a search in PBEsol, and corrected for its size", "program": "VASP 6.6.1, with our DFT code for the band gap and the permittivities, and pydefect 0.10.1 for the correction"}, "notes": ["Charges from +1 to −1 were calculated, in a supercell of 72 atoms whose images lie 9.7 Å apart. There, at one mean-value k-point, away from Γ, VASP relaxed 13 defect structures with PBEsol, and then, with r²SCAN, the best at each charge that the defect held. A relaxation stops, often at its first step in the second functional, once it is predicted to gain under 4 meV more in the first or 8 meV in the second, and that gain is counted. One that runs out of steps may have up to 50 meV left. The size correction (after Kumagai and Oba) uses a static permittivity of 6.6 to 13.4 by axis.", "Only its likeliest places were calculated, so a lower one may have been missed. Only the nearest neighbours are listed, so longer bonds may be left out.", "The remaining notes are on the crystal's structure and ground state.", "r²SCAN makes azides too stable beside N₂. So an azide can seem stable though the real one would release energy by giving off N₂.", "The gap in r²SCAN is typically 20 to 30% too narrow, by our tests."], "caution": "Some of these results are doubtful; see the notes after them.", "structure": {"cell": {"a": 5.541, "b": 3.296, "c": 4.849, "beta": 105.03}, "sites": [["Li", "2a", 0, 0, 0], ["N", "2d", 0, 0.5, 0.5], ["N", "4i", 0.3849, 0, 0.2605]], "relaxed_in": "r²SCAN", "starting_structure": "a calculated one from the Materials Project"}, "values": {"host_band_gap_eV": 5.02, "stable_charges": [1, 0, -1], "transition_levels": [{"charges": "+1/0", "above_valence_band_eV": 2.17, "below_conduction_band_eV": 2.85}, {"charges": "0/-1", "above_valence_band_eV": 3.03, "below_conduction_band_eV": 1.99}]}, "ground_state": {"method": "r²SCAN", "program": "our DFT code", "energy_above_hull_meV_per_atom": 52, "magnetic_order": "none"}, "notes_on_the_results": {"notes": ["VASP then ran HSE06 on three of the defect's structures and on the perfect cell, with the atoms held. Those are the states that were stable in r²SCAN or might become so, and the hybrid hasn't tested any other charge. The valence-band top is the perfect cell's highest level, moved by r²SCAN's step from its k-point to the true top, and the gap of 5.0 eV is HSE06's by our DFT code.", "As the Fermi level rises through the gap, the defect's charge goes from +1 to 0, then −1. (+1/0) lies 2.17 eV above the valence-band top and 2.85 eV below the conduction-band bottom. (0/−1) lies 3.03 eV above the valence-band top and 1.99 eV below the conduction-band bottom.", "Counting from the valence-band top, the study from r²SCAN's energies, in the same gap, has (+1/0) at 2.09 eV; (0/−1) at 3.03 eV.", "At a charge of +1, it has 1 N at 1.06 Å. At a charge of 0, with one unpaired electron and 85% of the atoms' spin on two N, it has 1 N at 1.05 Å. At a charge of −1, it has 1 N at 1.05 Å.", "At a charge of +1, HSE06 leaves a force of 1.0 eV/Å, net of any in the perfect cell, on an atom, so that state might gain up to some tenths of an eV by relaxing.", "HSE06 often makes so wide a gap too narrow, by a few tenths of an eV or, in the widest, by over 2 eV, so levels may lie further from one edge or both than is given, and one just inside the true gap may be missed."], "on_the_method": {"known_error": "This sort of defect wasn't checked systematically, but donors' levels deeper than 0.1 eV were 0.3 eV from measured ones on average, and anion vacancies' 0.5 eV."}}, "run_times": {"this_property": ["Our DFT code, r²SCAN single point (4 atoms, 196 k-points): 6 s on 4 vCPUs (Intel Xeon).", "Our DFT code, HSE06 single point with band energies (4 atoms, 147 k-points, bands at 6 k-points): 8 s on 16 vCPUs (Intel Xeon).", "Our DFT code, r²SCAN single point with band energies (4 atoms, 405 k-points, bands at 4 k-points): 9 s on 4 vCPUs (Intel Xeon).", "Our DFT code, r²SCAN DFPT Γ-point phonons, permittivity and Born charges with their ground state (4 atoms, 196 k-points, further k-points of its own for the field's response): 13 s on 4 vCPUs (AMD EPYC).", "pydefect, finite-size charge corrections, 15 runs: 2 to 3 s each on 4 vCPUs, summing to 33 s.", "Its runs, timed or not, include those on the perfect crystal, and the semilocal search for the defect's structures."]}}